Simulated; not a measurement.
{"step": "CuI* + Al* → AlI* + Cu*", "face": "η₂-CuAl(001)", "about": "Part of a network of reactions for the thermal atomic layer deposition of CuAl on itself. The slab was cut from the crystal at rev-vdW-DF2's lattice (a = 12.064, b = 4.085, c = 6.914 Å), and is 11.3 Å thick, with its lowest 70% of atoms held and Al and Cu outermost. That cell is monoclinic, with β = 124.9°. In rev-vdW-DF2 it had the lowest surface energy of 43 endings of 6 low-index faces that aren't polar, each in its smallest cell, at chemical potentials midway between those of the film's equilibria with its two neighbouring solids. In rev-vdW-DF2's tests of this slab with Cl, CO and an adatom, a finer k-mesh than the energies' moved an energy of adsorption by up to 0.02 eV (1.6%), a wider cell (where the site was the same) by 0.01 eV (1.1%), and more held layers by 0.05 eV (3.6%), where the percentages are of those energies' mean size. The film is taken to be this form of the crystal, though it may grow in another, or be amorphous.", "method": "Plane-wave PAW DFT in our DFT code. rev-vdW-DF2 made the structures and vibrations, from starts that learned potentials proposed, and r²SCAN+rVV10, optB88-vdW and RPBE are single points on those structures. optB88-vdW is close kin to rev-vdW-DF2, so their agreement shows little, and RPBE has no dispersion, so it binds large fragments too weakly. A star marks what is adsorbed. Each fragment is alone in its cell on a clean face, where a film that grows is crowded and rough. Energies are electronic, with no zero-point energy unless they say so. The slab is Al60Cu55, with its lowest 80 atoms held, in a cell of 1.23 nm² by 27.5 Å, with a dipole correction. Its k-mesh is 2×2 shifted for structures and 3×3 shifted for energies, which are extrapolated from a Gaussian smearing of 0.2 eV. Each energy had a search for lower electronic states. rev-vdW-DF2's also tested for a magnet, and the other methods have spin only where it found one. Wavenumbers are with the slab held still, so by the reduced mass the stretch of a bond to one of its atoms is too low, by up to about half where that atom is much the lighter. Reactants and products are each at their lowest found, and apart, from runs that aren't among those timed here. For a metal complex that any cycle doses, a whole silane, H2, O2, O3 and N2O, that is only among the forms in which it lands from the gas. Atoms count as bonded within 1.22 times the sum of their covalent radii plus 0.1 Å, and hollows of different stacking aren't told apart.", "search": "The learned potential PET-MAD began 18 scans and 40 guesses with the bonds half made, and refined the lowest, which it also tried at 24 other places. Another learned potential climbed from 32 copies of the lowest tops. DFT tried 4 of the lowest paths, and a lower one may exist. Moves between sites and conformers are taken to be faster than the step. One calculator jumped between all these structures, which is the likely cause of any warning on its trajectory's energy.", "known_errors": ["Against 15 barriers of small molecules on Ru, Rh, Ir and NiAl, derived from measurements (three are those of functionals that match molecular beams, one of them RPBE), the mean absolute error was 0.41 eV (46% of the mean size) in rev-vdW-DF2, 0.50 (55%) in r²SCAN+rVV10, 0.35 (39%) in optB88-vdW and 0.16 (18%) in RPBE. On average rev-vdW-DF2 put the 7 from the gas 0.56 eV (77%) too low, the 5 splittings on the surface 0.29 eV (31%) too low and the 3 recombinations 0.28 eV (22%) too high. In rev-vdW-DF2, 29 differences between them of over 0.2 eV (0.87 on average) were 58% off, and 86% had the right sign. So rev-vdW-DF2 missed our pass mark (0.2 eV and 25%, with differences under 50% off and 85% right in sign). RPBE met it. Trends between faces are barely tested. No measured case had a halogen, a precursor or a large ligand, or was on Mo or a silicide.", "In all 26 whole reactions that were checked against tabulated enthalpies (of metal halides, carbonyls and RuO₄), all four methods put the way from the gaseous precursor to the film too far uphill, by a mean 1.6 to 1.9 eV a molecule (47% to 57% of the mean size). Their spread doesn't show this error, and how it's shared among the steps is unknown.", "A random 162 steps were searched again on PET-MAD alone, about three times as hard and from another seed. In rev-vdW-DF2 its top was over 0.1 eV lower (about 14% of a typical barrier) in 24, and that much higher in 11. Only 10 of the lower ones were converged saddles that lead to the products, and those were at most 0.5 eV lower.", "As a test of the program alone, VASP made r²SCAN+rVV10 single points on the same structures for 1099 steps of smaller fragments without spin. Its barriers differed from our DFT code's by a mean 0.004 eV (0.6% of their mean size), and by at most 0.03."], "outcome": "The top is a saddle that was converged on DFT's forces, with a negative curvature along its mode. DFT relaxations from its two sides gave the structures before and after it. Those could stop at 0.05 eV/Å, so either may be a shelf and no true minimum.", "top_above_the_reactants_eV": {"r²SCAN+rVV10": 0.8, "RPBE": 0.69}, "reaction_energy_eV": {"rev-vdW-DF2": 0.44, "r²SCAN+rVV10": 0.59, "optB88-vdW": 0.41, "RPBE": 0.47, "range": "0.18 eV, 38% of their mean size (0.18 eV without RPBE)", "signs": "agree"}, "rates": {"about": "By transition-state theory, at kT/h over the highest in free energy of the top and the two sides, with no tunnelling, diffusion or count of equivalent paths. Where two fragments meet, a constant is per site, and is to be multiplied by both coverages. The adsorbate's atoms vibrate harmonically on a rigid slab, with imaginary modes and those under 50 cm⁻¹ raised to that, which understates the entropy of what is loosely bound.", "°C": [200, 300, 400], "forward": {"rev-vdW-DF2_zero_point_change_to_the_top_eV": -0.01, "rev-vdW-DF2_prefactor_over_the_top_at_300_°C_per_s": "2.5e+12", "log10_rate_constant_per_s": {"rev-vdW-DF2": [6.0, 7.1, 7.9], "r²SCAN+rVV10": [4.0, 5.5, 6.5], "optB88-vdW": [6.0, 7.1, 7.9], "RPBE": [5.1, 6.4, 7.3], "range": [2.0, 1.6, 1.4], "range_without_RPBE": [2.0, 1.6, 1.4]}}, "backward": {"rev-vdW-DF2_zero_point_change_to_the_top_eV": -0.01, "rev-vdW-DF2_prefactor_over_the_top_at_300_°C_per_s": "1.9e+12", "log10_rate_constant_per_s": {"rev-vdW-DF2": [10.5, 10.8, 11.0], "r²SCAN+rVV10": [10.1, 10.5, 10.8], "optB88-vdW": [10.2, 10.6, 10.9], "RPBE": [9.9, 10.3, 10.6], "range": [0.6, 0.5, 0.4], "range_without_RPBE": [0.4, 0.3, 0.2]}}}, "in_rev-vdW-DF2": {"apart": {"CuI*": "Cu to 3 Al and 2 Cu; I to 1 Al", "Al*": "Al to 3 Al and 2 Cu", "AlI*": "Al to 3 Al and 2 Cu; I to 1 Al", "Cu*": "Cu to 3 Al and 2 Cu"}, "along_the_path": {"before": {"eV_against_the_top_on_the_structures_mesh": -0.39, "parting_Cu1–I2_Å": 2.55, "forming_I2–Al3_Å": 4.66, "bonded": "Cu to 3 Al and 2 Cu; I to 1 Al; Al to 3 Al and 2 Cu"}, "top": {"eV_against_the_top_on_the_structures_mesh": 0.0, "parting_Cu1–I2_Å": 3.56, "forming_I2–Al3_Å": 3.33, "bonded": "Cu to 3 Al and 2 Cu; I to 2 Al; Al to 3 Al and 2 Cu"}, "after": {"eV_against_the_top_on_the_structures_mesh": -0.16, "parting_Cu1–I2_Å": 4.63, "forming_I2–Al3_Å": 2.73, "bonded": "Cu to 3 Al and 2 Cu; I to 1 Al; Al to 3 Al and 2 Cu"}}, "at_the_top": {"bonds_to_the_slab_Å": {"Cu1–Cu(s)": [2.47, 2.56], "Cu1–Al(s)": [2.48, 2.49, 2.5], "I2–Al(s)": [2.81, 3.1], "Al3–Cu(s)": [2.6, 2.82], "Al3–Al(s)": [2.62, 2.67, 2.81]}, "bader_charge_e": -0.97, "bader_charges_e": {"Cu1": -0.65, "I2": -0.62, "Al3": 0.31}, "work_function_eV": {"clean": 4.09, "with_it": 4.46}, "d_band_centre_of_the_bonded_atoms_when_clean_eV": -3.64, "largest_move_of_a_slab_atom_Å": 0.35, "wavenumbers_cm-1": "34i 39 88 117 120 143 160 175 211", "structure_Å": "Cu1 0.00 0.00 1.14; I2 3.21 -0.72 2.50; Al3 6.12 -1.99 1.52; Cu(s) -0.04 -0.16 -1.32; Al(s) 1.14 1.90 0.00; Cu(s) -1.11 -2.01 -0.01; Al(s) -2.24 0.25 0.11; Al(s) 1.46 -1.79 0.18; Al(s) 4.54 -0.16 0.09; Cu(s) 5.99 -1.84 -1.29; Al(s) 8.28 -2.23 -0.03; Cu(s) 7.09 -0.02 0.11; Al(s) 4.83 -3.87 0.24"}}, "run_times": ["a search for a fragment's poses with the learned potential PET-MAD (117 atoms): 278 s on 16 vCPUs (AMD EPYC).", "a search for a step's saddles with the learned potential PET-MAD (118 atoms): 1,160 s on 16 vCPUs (AMD EPYC).", "rev-vdW-DF2 search for a saddle and its ends in our DFT code, with the learned potential PET-MAD choosing the steps, 2 runs (118 atoms): 521 to 3,478 s each on 16 vCPUs (AMD EPYC, Intel Xeon).", "rev-vdW-DF2 relaxation of a slab in our DFT code (115 atoms): 109 s on 16 vCPUs (Intel Xeon).", "rev-vdW-DF2 single point on a slab in our DFT code, with a search for lower electronic states, 3 runs (115 to 118 atoms): 61 to 696 s each on 16 vCPUs (AMD EPYC, Intel Xeon).", "r²SCAN+rVV10 single point on a slab in our DFT code, with a search for lower electronic states, 2 runs (115 to 118 atoms): 171 to 224 s each on 16 vCPUs (AMD EPYC).", "optB88-vdW single point on a slab in our DFT code, with a search for lower electronic states, 2 runs (115 to 118 atoms): 208 to 266 s each on 16 vCPUs (Intel Xeon).", "RPBE single point on a slab in our DFT code, with a search for lower electronic states, 2 runs (115 to 118 atoms): 43 s each on 16 vCPUs (AMD EPYC).", "searches for saddles and their ends with a learned potential, and not DFT (118 atoms): 9 s on one shared H100.", "rev-vdW-DF2 force constants of an adsorbate by finite differences in our DFT code (118 atoms): 375 s on 16 vCPUs (AMD EPYC)."]}